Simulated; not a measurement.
{"formula": "ZnRuO4", "space_group": "P2/c", "property": "a calculation that gave no result", "of": {"calculation": "a search for hops in a learned potential", "settings": {"ion": "O", "by": "interstitial"}}, "method": {"name": "a search for hops in a learned potential, for the crystal as relaxed in r²SCAN", "program": "UPET 0.3.1, and the DFT code"}, "notes": ["The remaining notes are on the crystal's structure and ground state.", "r²SCAN can choose the wrong magnetic order, or give one to a crystal that really has none."], "caution": "The crystal's structure or ground state is in some doubt; see the notes after the results.", "structure": {"cell": {"a": 4.575, "b": 5.546, "c": 5.027, "beta": 92.31}, "sites": [["Zn", "2e", 0, 0.1709, 0.25], ["Ru", "2f", 0.5, 0.6625, 0.25], ["O", "4g", 0.2374, 0.1314, 0.6033], ["O", "4g", 0.2838, 0.3869, 0.0706]], "relaxed_in": "r²SCAN", "starting_structure": "a calculated one from the Open Quantum Materials Database"}, "ground_state": {"method": "r²SCAN", "program": "dft", "energy_above_hull_meV_per_atom": 45, "magnetic_order": "antiferromagnetic"}, "notes_on_the_results": {"notes": ["No barrier is given for interstitial O, since the search in the learned potential failed to reach the saddle of a hop that may decide the barrier. So DFT had no sound path to calculate. The search ran in the learned potential PET-OMat, in a supercell of 96 atoms that repeats every 10.7 Å, with the crystal's lattice held. The interstitial and its saddles were then relaxed again in a cell of 288 atoms (13.3 Å), whose energies are given. The potential has no notion of charge. The interstitial can rest in several forms. Form A is at (0.33, 0.03, 0.65), with 1 Ru at 2.05 Å, 1 Zn at 2.09 Å and 1 O at 1.40 Å. Form B, which is 0.14 eV higher, is at (0.20, 0.68, 0.43), with 1 Ru at 1.85 Å and 1 O at 1.38 Å. Form C, which is 0.16 eV higher, is at (0.66, 0.12, 0.02), with 1 Ru at 2.04 Å, 1 Zn at 2.08 Å and 1 O at 1.39 Å. Form D, which is 0.23 eV higher, is at (0.36, 0.25, 0.06), with 1 Ru at 1.91 Å and 1 O at 1.40 Å. Form E, which is 0.43 eV higher, is at (0.06, 0.40, 0.07), with 1 Zn at 1.92 Å and 1 O at 1.35 Å. Form F, which is 0.47 eV higher, is at (0.15, 0.03, 0.77), with 1 Zn at 1.93 Å and 1 O at 1.35 Å. Form G, which is 0.49 eV higher, is at (0.27, 0.20, 0.19), with 1 Zn at 1.91 Å and 1 O at 1.37 Å. Form H, which is 0.91 eV higher, is at (0.50, 0.01, 0.25), with 1 Ru at 1.86 Å, 2 Zn at 2.39 Å and 4 O at 2.05 to 2.37 Å. Energies are counted from the interstitial's lowest form. The interstitial's lowest hops are one from form A to form C, in which 2 atoms move, but not in step, by 0.78 and 0.76 Å, with its saddle at 0.25 eV; one from form D to form E, in which 2 atoms move together, by 1.02 and 0.86 Å, at 0.47 eV; one from form C to form F, in which 2 atoms move, but not in step, by 1.09 and 0.78 Å, at 0.49 eV; one from form B to form G, in which 2 atoms move together, by 1.17 and 0.87 Å, at 0.62 eV; one from form B to form D, in which 2 atoms move together, by 0.87 and 0.86 Å, at 0.62 eV. Of 40 candidate hops, 15 were followed to a saddle. The search dropped 8 of the 40 beforehand, for lying over about 5 eV halfway or for sliding to another resting place. As the potential relaxes them, without DFT, the hops that it followed to a saddle cross the crystal along c at 0.95 eV, which is at best an upper limit. That figure doesn't count as a value. Halfway along, and roughly relaxed by the potential in the smaller cell, 5 hops whose saddles weren't reached lie at 0.35 eV (though its saddle is probably over 0.48), 0.51 eV, 0.54 eV, 0.55 eV and 0.63 eV. The search broke down there, so that is no result. Their bands had their highest images at 16.07 eV, 0.58 eV, 3.74 eV, 2.97 eV and 16.03 eV when given up, which is no result either. Every barrier, place, length and energy here, but the perfect crystal's, comes from structures that the learned potential relaxed and DFT didn't. Fixed settings of the search for hops, unless a run says otherwise: BFGS relaxes the defect's forms to 0.015 eV/Å or for 150 steps, whichever comes first. Each hop is first relaxed halfway along, in up to 5 of the roomiest ways past the atoms in between. Only hops that may bear on a barrier, and a few more, get a band, by one of those ways. Another way gets one only if its middle lies below that band's top, so a lower way can be missed. A band starts with 5 to 9 images between its ends, and has springs of 1 eV/Å² and the improved tangent. FIRE moves it to 0.3 eV/Å or for 25 steps, and then, with its top image climbing and looser limits for the others, to 0.04 eV/Å or for 80 steps. A band that passes a resting place is split there. A top image that hasn't settled is then moved on its own, by BFGS. A hop is given up if its ends relax to other places, if over 0.12 eV/Å is left on its top image, or if an atom jumps over 2.2 Å between images. In a larger cell BFGS relaxes each form and saddle to 0.01 eV/Å or for 110 steps, with a saddle kept from moving along its unstable mode, or along its band if none is found. It counts as lost there if its fastest atom's distance to one of its 4 nearest neighbours changes by over 0.3 Å. Any band still running 120 minutes into the search is stopped, and so is any relaxation at 180 minutes. Fixed settings of the denser bands in PET-OMat: up to 12 hops that still have no saddle, and may decide the easiest path or the barrier that was asked for, get such bands from two starts, and keep the lower. Those have 7 to 35 images between their ends, whatever number the run has set, and springs of 5 eV/Å². FIRE moves them whole for up to 250 steps, and only then do their top images climb, by BFGS. They are given up 220 minutes into the search, and in this potential the search's other two limits on time are 180 minutes longer than usual. Within one search, any second potential only recalculates the energies, with no atom moved, and its figures aren't given here.", "The remaining notes are on the crystal's structure and ground state.", "In its magnetic order, a distortion strains the crystal by up to 0.2% and shifts atoms by up to 0.01 Å, which is averaged out in the structure that is given.", "Without a U, the gap in r²SCAN of a compound with moments on an open d shell can be several times too narrow.", "The ground state leaves out spin–orbit coupling, which is strong on Ru, and can change or remove the moments, and with them the order and any gap."]}, "run_times": {"this_calculation": ["The learned potential PET-OMat, relaxations and nudged elastic bands for an interstitial's hops, then single points of the smaller cell in MACE-MPA-0 (97 atoms, at least 15 paths, minima and saddles relaxed again with 289 atoms): 4.3 h on 16 vCPUs (AMD EPYC)."]}}